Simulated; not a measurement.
{"formula": "NaClF2", "space_group": "P6_3/mmc", "property": "electric field gradients and quadrupole couplings", "method": {"name": "r²SCAN", "program": "dft", "known_error": "In our tests on 74 crystals, 83 quadrupole couplings of various elements lay typically 10% from the measured ones, and within 25% four times in five, though small ones can be far off."}, "notes": ["The gradients are for atoms at rest. Vzz is the tensor's principal value of largest size. A coupling is the size of eQVzz/h, for the isotope's tabulated quadrupole moment Q (Stone, IAEA, INDC(NDS)-0833, 2021).", "The remaining notes are on the crystal's structure and ground state.", "The gap of a halide in r²SCAN is typically 25 to 35% too narrow, by our tests."], "values": {"sites": {"Na": {"Vzz_1e21_V_per_m2": 1.04, "asymmetry": 0.0, "isotope": "23Na", "quadrupole_coupling_size_MHz": 2.62, "highest_NQR_line_MHz": 1.31}, "Cl": {"Vzz_1e21_V_per_m2": 78.1, "asymmetry": 0.0, "Vzz_axis": "along c (towards a neighbouring F)", "isotope": "35Cl", "quadrupole_coupling_size_MHz": 154, "highest_NQR_line_MHz": 77.1}, "F": {"Vzz_1e21_V_per_m2": 20.3, "asymmetry": 0.0}}}, "structure": {"cell": {"a": 3.684, "c": 11.413}, "sites": [["Na", "2a", 0, 0, 0], ["Cl", "2c", "1/3", "2/3", 0.25], ["F", "4f", "1/3", "2/3", 0.0849]], "relaxed_in": "r²SCAN", "starting_structure": "a calculated one from the Alexandria database"}, "ground_state": {"method": "r²SCAN", "program": "dft", "energy_above_hull_meV_per_atom": 9, "magnetic_order": "none"}, "notes_on_the_results": {"notes": ["By Löwdin's projections, Cl's p orbital along the axis of Vzz holds 0.74 electrons, and the two across it 1.99 each on average. These counts move charge from anions to cations, so they compare only between sites with like neighbours, and to about 0.03 electron. In our tests such counts followed large changes of a gradient, but not always those of about 10%."]}, "run_times": {"this_property": ["r²SCAN single point with electric field gradients (8 atoms, 400 k-points): 6 s on 4 vCPUs (Intel Xeon).", "r²SCAN single point (8 atoms, 400 k-points): 6 s on 4 vCPUs (Intel Xeon).", "Together these used 48 vCPU-seconds."]}}